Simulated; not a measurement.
{"title": "A matched pair for the selective deposition of Al₂O₃: AlCl₃, with BuSH as the inhibitor, on Mo(110) and on SiO₂", "precursor": "AlCl₃ [aluminium trichloride]", "inhibitor": "BuSH [butanethiol]", "co-reactant": "H₂O [water]", "series": ["Selective deposition: AlCl₃ [aluminium trichloride], after BuSH [butanethiol], on two surfaces. The first is each member in turn, and the second is amorphous SiO₂ with 4.1 OH per nm²", "Selective deposition: each precursor, after BuSH [butanethiol], on two surfaces. The first is bare Mo(110), and the second is amorphous SiO₂ with 4.1 OH per nm²"], "method": "Plane-wave PAW DFT, on periodic slabs. Learned potentials quenched any glass and proposed the poses and paths, and r²SCAN+rVV10 refined the lowest, so it gives the structures, bond lengths and charges. The other functionals' energies are single points on those structures, with hybrids only where the slab has a gap. A lower pose or path may exist, and only a few sorts of first reaction were searched. On a layer those were up to three sorts at what is left of the surface, and one attack on the inhibitor.", "known_errors": "Such calculations failed our test of whether they predict a measured selectivity. A kinetic rule, which we fixed beforehand, turned their energies into a call of growth on one surface, on the other, or with no selectivity. It was right for 22 of 50 published cases (44%), where always saying “no selectivity” is right for 25. Of the 25 selective cases it got 6 and had 3 backwards, and it called 9 of the other 25 selective. Where all the functionals agreed it was right for 19 of 38. On 24 further cases it got 11, as does that same guess. This tests the slabs, the energies and that rule together, and says nothing of any one energy's accuracy. The simpler comparisons of rates that are given here weren't tested themselves, and neither they nor the methods' agreement should be read as a forecast of whether or where a film grows. Each surface is one small, ideal patch, which is taken to stay as it is. A rate is that of the most reactive site that was found, however scarce, so a face with few such sites can seem as reactive as one with many. Steps, grain boundaries, dirt, later reactions, the precursor's decomposition in the gas and the growth of nuclei are left out, so a ratio of first steps' rates isn't a film's selectivity. This method's transition states missed our check against measurements: r²SCAN+rVV10 put 18 of 19, mostly of small molecules on silicon and metals, lower against the gas than experiments do, and was off by 0.38 eV on average (76% of their mean size, or 3.7 decades in a rate at 250 °C), and rev-vdW-DF2 by 0.30 eV (59%). A second check judged r²SCAN+rVV10's mean errors by pass marks that we fixed beforehand. Its measurements are mostly of small molecules, and its desorptions mostly of weakly bound ones, near 200 K. The 55 free-energy barriers to desorption from metals were 22% off, mostly too high, which passes, but is no better than guessing one value for all (rev-vdW-DF2 was 30% off, mostly too low, and misses). Without Au and Ag r²SCAN+rVV10's error is 32%, which would miss. The 31 on bare oxides and graphite were 18% off, which passes (rev-vdW-DF2 was 29% off, and misses). The 20 prefactors of desorption were 1.5 decades off, mostly too high, which only just passes, but is no better than guessing one value for all. The 16 free-energy barriers to a first reaction on metals were 26% off, mostly too low, which misses (rev-vdW-DF2 was 26% off, mostly too low, and misses). The 14 free-energy barriers to a layer's decomposition on metals were 51% off, mostly too high, which misses, and is no better than guessing one value for all (rev-vdW-DF2 was 50% off, and misses). The worst was four times too high, in a perfect layer that left its fragments no free site, and 3 more layers gave no value. The 10 chances that a precursor reacts at a collision were 4.2 decades off, too high in 8, which misses, and is no better than guessing one value for all (rev-vdW-DF2 was 4.0 decades off, too high in 8, and misses). About half of those references are our estimates from the dose that saturates a face, whereas the calculation is for its best site. The 12 chances that H₂ or CH₄ reacts at a collision with a metal were 1.6 decades off, too high in 12, which passes (rev-vdW-DF2 was 1.0 decades off, too high in 10, and passes). The 43 full layers' densities were 27% off, which misses. On metals the outcome was right for 42 of 43 molecules that react on heating, and 18 of 27 that leave whole, which misses. Another 5 of its slowest cases hadn't ended. No rate was checked for a precursor of Mo, Ru or Hf, on a native oxide, or for any precursor on a layer. The SiO₂ slab isn't in its lowest form. The values here count from the slab as it was prepared, unless they say otherwise.", "definitions": "Energies are electronic ones, in eV, with no zero-point term. A binding energy, a top and a reaction energy count from the surface and the molecule apart, and are negative where they lie lower. A reaction's top is its highest saddle, or what stands in for one, and its products may lie higher still. Its barrier is that top above the whole molecule's bound state, as it's given. No barrier was searched between that state and the gas or a path's start, so the desorption barrier is taken as the binding's size. A reaction's values are those of the site where its path was followed, and its product may lie lower at another. A table of the fastest reaction's rates takes each method's own fastest at each temperature. But on a layer each reaction's way in from the gas was followed too, and gives the top where it's the harder step. A layer's loss counts from the intact layer, with any co-reactant apart. It's that of one of the better-held molecules, so a weaker one may go sooner, and the last ones later. A method that has no value for it is given r²SCAN+rVV10's in the fates. Those and the uptakes are a freshly dosed layer's, before any co-reactant. A star marks what is bound to the surface, and ·H a molecule or ligand that has taken up a hydrogen.", "rates": {"about": "Rates are by transition-state theory, from each named method's energies on r²SCAN+rVV10's structures, with a value for each temperature. The spread is the range of the methods' logarithms. rev-vdW-DF2 and optB88-vdW are close kin, so their agreement shows little. Gases are ideal, with their translation, rigid rotation, symmetry number and spin. Calculated vibrations are r²SCAN+rVV10's harmonic ones, of the whole molecule and of the surface's light atoms that it engages. A small imaginary one counts as real, and any under 50 cm⁻¹ is raised to that. Vibrations from the clean face are r²SCAN+rVV10's harmonic ones for the same sort of state without the inhibitor, so they leave out any entropy that crowding takes. Estimated vibrations come from a rule of ours, which turns a gas's rigid motions into soft vibrations and is fitted to calculated ones, so their prefactors are only typical ones. On 919 calculated states, most of them outside that fit, it misses the free energy's thermal part by 12% on average (about 13-fold in a rate at 280 °C), and by far more with bulky ligands, so it's shifted to match a like calculated state where there is one. Every site is taken to cover 0.2 nm², to match the calculated one, to ignore its neighbours and to trap each molecule that strikes it while it's empty. Desorption follows from that by detailed balance. “At once” marks a constant over kT/h, about 10¹³ s⁻¹, where this theory fails and no spread is given. A reaction's rate is how fast an unreacted site is converted for good, if that were its only reaction. A product can fall back until its by-product leaves, or until a further step uses it up, which is assumed to take a second. Only the time that a site spends unreacted is counted, unless a reaction's note says otherwise, so a rate can exceed that step's. A reaction with no barrier, whose product lies below the bound molecule, is taken straight from the gas, with no wait as that molecule, so its rate is an upper limit. A layer's group that leaves as a molecule counts as lost only once it's in the gas. An H atom that splits off an arriving molecule on a metal is assumed not to return. The rate includes the wait for a molecule, so it can't exceed the collisions, and methods that all reach that limit may still differ on the barrier. Tunnelling, other conformers and a weakly bound molecule's free gliding are left out, so the spread isn't the whole error. These are single steps on an ideal face, and not rates of growth.", "celsius": [150, 250, 350], "pressures_Pa": {"precursor": 10, "inhibitor": 100, "co-reactant": 100}}, "surfaces": {"Mo(110)": {"is": "bare Mo(110)", "work_function_eV": {"r²SCAN+rVV10": 4.74}}, "SiO₂": {"is": "amorphous SiO₂ with 4.1 OH per nm²", "note": "This is one patch of 1.5 nm² of one glass, whose sites differ from each other and from other patches'. It has strained small rings, and hollows about 5 Å deep.", "its_form_here": "These are the values of another form of the surface, 0.02 eV below the prepared one in r²SCAN+rVV10, to which it relaxed once a molecule was taken off.", "slab's_band_edges_from_the_vacuum_eV": {"r²SCAN+rVV10": {"highest_filled": -7.92, "lowest_empty": -1.73}, "HSE06-D3(BJ)": {"highest_filled": -8.86, "lowest_empty": -1.54}}}}, "precursor_on_the_clean_surfaces": {"Mo(110)": {"cell": "1.12 nm², 64 atoms before the gas, 3×3 k-points and 510 eV", "whole_molecule": {"held_by": "3 bonds between its Al and the face's Mo and 4 bonds between its Cl and the face's Mo", "shortest_distances_Å": {"its Al to the face's Mo": 2.58, "its Cl to the face's Mo": 2.59}, "its_most_stretched_bond": "Al–Cl, by 19%", "bader_charge_of_the_bound_molecule_e": -0.57, "binding_energy_eV": {"r²SCAN+rVV10": -2.89, "rev-vdW-DF2": -2.67, "optB88-vdW": -2.62, "spread": "0.27 eV (9%)"}, "vibrations": "calculated", "desorption": {"log10_prefactor_per_second_at_250_C": 16.3, "log10_rate_constant_per_second": {"r²SCAN+rVV10": [-16.9, -10.5, -6.3], "rev-vdW-DF2": [-14.3, -8.4, -4.5], "optB88-vdW": [-13.8, -8.0, -4.1], "spread": [3.1, 2.5, 2.2]}}}, "fastest_reaction_by_r²SCAN+rVV10_at_250_C": {"equation": "AlCl₃ → AlCl* + Cl* + Cl*", "doubts": ["Some of these results are doubtful; see the notes after them."], "sort": "a reaction in which its Al–Cl bond parts", "bader_charge_of_the_gas's_atoms_at_its_end_e": -0.84, "reaction_energy_eV": {"r²SCAN+rVV10": -3.89, "rev-vdW-DF2": -3.55, "optB88-vdW": -3.43, "spread": "0.46 eV (12%)"}, "vibrations": "calculated", "notes_on_the_results": {"doubts": ["No barrier was found on the path to its product, so its rate is an upper limit."]}}, "other_reactions": [{"equation": "AlCl₃ → AlCl* + Cl* + Cl*, in which further bonds part too", "doubts": ["Some of these results are doubtful; see the notes after them."], "r²SCAN+rVV10": {"reaction_energy_eV": -3.89}, "notes_on_the_results": {"doubts": ["Its saddle is very loose, or another motion's.", "Bonds other than its own changed too, and the energies include that."]}}]}, "SiO₂": {"cell": "1.45 nm², 101 atoms before the gas, 1×1 k-points and 540 eV", "whole_molecule": {"held_by": "1 bond between its Al and the face's O and 1 hydrogen bond between its Cl and the face's H", "shortest_distances_Å": {"its Al to the face's O": 1.85, "its Cl to the face's H": 2.28}, "its_most_stretched_bond": "Al–Cl, by 4%", "bader_charge_of_the_bound_molecule_e": 0.02, "binding_energy_eV": {"r²SCAN+rVV10": -1.88, "rev-vdW-DF2": -1.67, "optB88-vdW": -1.81, "HSE06-D3(BJ)": -1.91, "ωB97M-V": -1.79, "spread": "0.24 eV (13%)"}, "vibrations": "calculated", "desorption": {"log10_prefactor_per_second_at_250_C": 17.2, "log10_rate_constant_per_second": {"r²SCAN+rVV10": [-4.3, -0.2, 2.6], "rev-vdW-DF2": [-1.8, 1.8, 4.3], "optB88-vdW": [-3.5, 0.5, 3.1], "HSE06-D3(BJ)": [-4.7, -0.5, 2.3], "ωB97M-V": [-3.3, 0.7, 3.3], "spread": [2.9, 2.3, 2.0]}}}, "fastest_reaction_by_r²SCAN+rVV10_at_250_C": {"equation": "O–H* + AlCl₃ → O–AlCl₂* + HCl", "sort": "exchange of its Cl with the face's O–H", "lengths_at_its_top_Å": {"O–H, parting": 1.37, "H–Cl, forming": 1.43, "Al–O, forming": 1.78}, "reaction_energy_with_the_by_product_in_the_gas_eV": {"r²SCAN+rVV10": -0.86, "rev-vdW-DF2": -0.7, "optB88-vdW": -0.81, "HSE06-D3(BJ)": -0.85, "ωB97M-V": -0.87, "spread": "0.17 eV (20%)"}, "the_same_with_the_product_settled_to_a_lower_form_which_the_rates_do_not_use_eV": {"r²SCAN+rVV10": -1.38, "rev-vdW-DF2": -1.22, "optB88-vdW": -1.32, "HSE06-D3(BJ)": -1.36, "ωB97M-V": -1.35, "spread": "0.16 eV (12%)"}, "desorption_barrier_of_the_by_product_eV": {"r²SCAN+rVV10": 0.35, "rev-vdW-DF2": 0.29, "optB88-vdW": 0.31, "HSE06-D3(BJ)": 0.31, "ωB97M-V": 0.27, "spread": "0.08 eV (23%)"}, "vibrations": "calculated", "log10_prefactor_per_second_at_250_C": 11.8}}}, "inhibitor_on_the_clean_surfaces": {"Mo(110)": {"cell": "1.12 nm², 64 atoms before the gas, 3×3 k-points and 510 eV", "whole_molecule": {"held_by": "2 bonds between its S and the face's Mo", "shortest_distances_Å": {"its S to the face's Mo": 2.42}, "bader_charge_of_the_bound_molecule_e": -0.24, "binding_energy_eV": {"r²SCAN+rVV10": -2.05, "rev-vdW-DF2": -1.85, "optB88-vdW": -1.84, "spread": "0.21 eV (10%)"}, "vibrations": "calculated", "desorption": {"log10_prefactor_per_second_at_250_C": 18.1, "log10_rate_constant_per_second": {"r²SCAN+rVV10": [-5.5, -0.9, 2.1], "rev-vdW-DF2": [-3.1, 1.0, 3.7], "optB88-vdW": [-2.9, 1.1, 3.8], "spread": [2.6, 2.0, 1.7]}}}, "fastest_reaction_by_r²SCAN+rVV10_at_250_C": {"equation": "BuSH → SBu* + H*, by S–H scission", "sort": "scission of its S–H bond", "lengths_at_its_top_Å": {"S–H, parting": 1.41}, "bader_charge_of_the_gas's_atoms_at_its_end_e": -1.1, "vibrations": "calculated", "log10_prefactor_per_second_at_250_C": 12.3}, "other_reactions": [{"equation": "BuSH → C₄H₉S* + H*"}, {"equation": "BuSH → C₄H₉S* + H*, by C–H scission"}]}, "SiO₂": {"cell": "1.45 nm², 101 atoms before the gas, 1×1 k-points and 540 eV", "whole_molecule": {"held_by": "2 hydrogen bonds between its S and the face's H", "shortest_distances_Å": {"its S to the face's H": 2.17}, "bader_charge_of_the_bound_molecule_e": 0.09, "binding_energy_eV": {"r²SCAN+rVV10": -0.94, "rev-vdW-DF2": -0.9, "optB88-vdW": -1.14, "HSE06-D3(BJ)": -1.03, "ωB97M-V": -0.94, "spread": "0.24 eV (26%)"}, "vibrations": "calculated", "desorption": {"log10_prefactor_per_second_at_250_C": 17.4, "log10_rate_constant_per_second": {"r²SCAN+rVV10": [7.6, 9.5, 10.8], "rev-vdW-DF2": [8.1, 9.9, 11.1], "optB88-vdW": [5.2, 7.5, 9.1], "HSE06-D3(BJ)": [6.5, 8.6, 10.0], "ωB97M-V": [7.6, 9.5, 10.8], "spread": [2.9, 2.4, 2.0]}}}, "fastest_reaction_by_r²SCAN+rVV10_at_250_C": {"equation": "OH* + BuSH → SBu* + H₂O", "sort": "condensation of its S–H with the face's O–H group", "lengths_at_its_top_Å": {"S–H, parting": 1.68, "Si–O, parting": 1.74, "H–O, forming": 1.16, "Si–S, forming": 2.47}, "desorption_barrier_of_the_by_product_eV": {"r²SCAN+rVV10": 0.2, "rev-vdW-DF2": 0.06, "optB88-vdW": 0.13, "HSE06-D3(BJ)": 0.06, "ωB97M-V": 0.17, "spread": "0.14 eV (70%)"}, "vibrations": "calculated", "log10_prefactor_per_second_at_250_C": 11.9}, "other_reactions": [{"equation": "BuSH → SBu* + H*, by S–H scission, opening one of the face's Si–O bonds", "notes_on_the_results": {"doubts": ["At 250 °C its product mostly falls back.", "A path with a saddle 0.12 eV lower was passed over, for its poorer product or its other stages."]}}]}}, "inhibitor_layers": {"Mo(110)": {"form": "a layer of C₄H₉S from BuSH, held by S–Mo bonds (BuSH → C₄H₉S* + ½ H₂)", "molecules_in_the_cell": 9, "molecules_per_nm2": 5.9, "height_Å": 7.8, "bonds_to_the_face": {"S–Mo": {"for_each_molecule": 3.0, "mean_Å": 2.52}}, "share_of_the_face_hidden_from_above": 1.0, "widest_opening_from_above_Å": 0.0, "widest_opening_with_one_missing_Å": 0.5, "energy_of_adding_the_first_eV": {"r²SCAN+rVV10": -3.02, "rev-vdW-DF2": -2.81, "optB88-vdW": -2.8, "spread": "0.22 eV (7%)"}, "loss_by_heat": {"equation": "C₄H₉S* → C₄H₉* + S*", "doubts": ["Some of these results are doubtful; see the notes after them."], "reaction_energy_eV": {"r²SCAN+rVV10": -0.21, "rev-vdW-DF2": -0.24, "optB88-vdW": -0.14, "spread": "0.10 eV (48%)"}, "vibrations": "calculated and estimated", "notes_on_the_results": {"doubts": ["By r²SCAN+rVV10 at 250 °C its product mostly falls back, so its rate of crossing is an upper limit on its decomposing by this path.", "In C₄H₉S* → C₄H₉* + S* nothing was followed to the gas. Its products were reached by no joined path, and may still lie far above their lowest places. So the molecule may decompose nearly as fast as it crosses that top.", "Its reaction energy is that of a lower form of the product, to which no way was calculated.", "The layer is crowded, in that its weakest molecule gains 0.7 eV less than a lone one in r²SCAN+rVV10. Any one molecule's loss can relieve that, so a fast loss may only thin the layer."]}}, "loss_by_H₂O": {"equation": "C₄H₉S* + H₂O → BuSH + OH*", "doubts": ["Some of these results are doubtful; see the notes after them."], "note": "In r²SCAN+rVV10 its top is crossed far faster than this, and the rate is set by the escape of what leaves.", "reaction_energy_with_the_by_product_adsorbed_eV": {"r²SCAN+rVV10": 0.27, "rev-vdW-DF2": 0.34, "optB88-vdW": 0.27, "spread": "0.07 eV (26%)"}, "reaction_energy_with_the_by_product_in_the_gas_eV": {"r²SCAN+rVV10": 1.65, "rev-vdW-DF2": 1.54, "optB88-vdW": 1.65, "spread": "0.11 eV (7%)"}, "vibrations": "calculated", "log10_rate_per_molecule_per_second": {"r²SCAN+rVV10": [-10.8, -7.2, -4.8], "rev-vdW-DF2": [-9.4, -6.1, -3.9], "optB88-vdW": [-10.8, -7.2, -4.8], "spread": [1.4, 1.1, 0.9]}, "notes_on_the_results": {"doubts": ["A stretch of its way has no located saddle, and a higher one may lie there.", "This is of H₂O's binding. No bound state of the whole molecule was found.", "The layer is crowded, in that its weakest molecule gains 0.7 eV less than a lone one in r²SCAN+rVV10. Any one molecule's loss can relieve that, so a fast loss may only thin the layer."]}}}, "SiO₂": {"form": "a layer of C₄H₉S from BuSH, held by S–Si bonds, in place of some of the face's OH (BuSH + OH* → C₄H₉S* + H₂O)", "molecules_in_the_cell": 5, "molecules_per_nm2": 3.4, "height_Å": 3.5, "bonds_to_the_face": {"S–Si": {"for_each_molecule": 1.0, "mean_Å": 2.11}}, "share_of_the_face_hidden_from_above": 0.94, "widest_opening_from_above_Å": 1.6, "widest_opening_with_one_missing_Å": 2.4, "face's_protons_left_in_the_cell": {"O–H": 1}, "energy_of_adding_the_first_eV": {"r²SCAN+rVV10": 0.24, "rev-vdW-DF2": 0.19, "optB88-vdW": 0.06, "HSE06-D3(BJ)": 0.06, "ωB97M-V": 0.2, "spread": "0.18 eV (75%)"}, "notes_on_the_results": {"doubts": ["By r²SCAN+rVV10 this form wouldn't be taken up in 100 s at 100 Pa and then stay for a second, between 100 and 300 °C, so the layer may not form.", "At 200 °C, with the inhibitor at 100 Pa and what it gives off at 0.1 Pa, this layer's free energy is about 1.7 eV a cell above that of the clean face, by r²SCAN+rVV10 and a lone molecule's thermal terms. So it would fill only with more of the inhibitor, or less of that gas."]}}}, "precursor_on_a_full_layer": {"Mo(110)": {"note": "These take the layer as given, though r²SCAN+rVV10 doesn't show it to stay at 150 or 250 or 350 °C.", "cell": "1.54 nm², with 214 atoms in the slab and its layer, 2×2 k-points and a cutoff of 510 eV", "whole_molecule": {"held_by": "no bond or hydrogen bond, going by distances", "shortest_distances_Å": {"its Al to an inhibitor's H": 2.12}, "height_of_its_Al_above_the_undisturbed_layer's_highest_heavy_atom_Å": 2.3, "bader_charge_of_the_bound_molecule_e": 0.01, "binding_energy_eV": {"r²SCAN+rVV10": -0.52, "rev-vdW-DF2": -0.42, "optB88-vdW": -0.55, "spread": "0.13 eV (25%)"}, "vibrations": "estimated", "desorption": {"log10_prefactor_per_second_at_250_C": 16.1, "log10_rate_constant_per_second": {"r²SCAN+rVV10": [11.2, 12.1, 12.7], "rev-vdW-DF2": [12.4, "at once", "at once"], "optB88-vdW": [10.8, 11.8, 12.5], "spread": [1.6, null, null]}}}, "other_reactions": [{"doubts": ["Some of these results are doubtful; see the notes after them."], "r²SCAN+rVV10": {"reaction_energy_eV": -0.62}, "notes_on_the_results": {"doubts": ["Its top is a constrained structure, and no saddle.", "Its top is a structure with the whole precursor held where its way in between the inhibitors was hardest in the learned potential. That top, and so the barrier, are those of getting in between the inhibitors, and not of the change in bonds.", "The search moved inhibitors by up to 1.9 Å across the face, and the energies include that. No barrier to those moves was calculated, so the layer may block more than this shows.", "Other bonds changed too, or an inhibitor was pushed up, and the energies include that."]}}]}, "SiO₂": "It wasn't calculated, since this layer isn't shown to stay at any of these temperatures, by any of the methods."}, "precursor_on_a_layer_with_one_molecule_missing": {"Mo(110)": {"note": "These take the layer as given, though r²SCAN+rVV10 doesn't show it to stay at 150 or 250 or 350 °C.", "cell": "1.54 nm², with 200 atoms in the slab and its layer, 2×2 k-points and a cutoff of 510 eV", "not_searched": ["The products of a reaction in which its Al–Cl bond parts didn't keep their bonds as DFT relaxed them."], "whole_molecule": {"held_by": "no bond or hydrogen bond, going by distances", "shortest_distances_Å": {"its Al to an inhibitor's H": 2.02}, "height_of_its_Al_above_the_undisturbed_layer's_highest_heavy_atom_Å": 1.6, "bader_charge_of_the_bound_molecule_e": 0.01, "binding_energy_eV": {"r²SCAN+rVV10": -0.5, "rev-vdW-DF2": -0.49, "optB88-vdW": -0.67, "spread": "0.18 eV (36%)"}, "vibrations": "estimated", "desorption": {"log10_prefactor_per_second_at_250_C": 16.9, "log10_rate_constant_per_second": {"r²SCAN+rVV10": [12.1, 13.0, "at once"], "rev-vdW-DF2": [12.2, "at once", "at once"], "optB88-vdW": [10.1, 11.4, 12.3], "spread": [2.1, null, null]}}}, "other_reactions": [{"doubts": ["Some of these results are doubtful; see the notes after them."], "notes_on_the_results": {"doubts": ["Its top is a constrained structure, and no saddle.", "At 250 °C its product mostly returns to that minimum, so that wait rests on the assumed further step, and would be shorter if that is quicker.", "Its top is a structure with the whole precursor held where its way in between the inhibitors was hardest in the learned potential. That top, and so the barrier, are those of getting in between the inhibitors, and not of the change in bonds.", "Other bonds changed too, or an inhibitor was pushed up, and the energies include that."]}}], "notes_on_the_results": {"doubts": ["The whole precursor binds more strongly once it has entered between the inhibitors, which is listed as a reaction."]}}, "SiO₂": "It wasn't calculated, since this layer isn't shown to stay at any of these temperatures, by any of the methods."}, "comparison": {"about": "These are calculated steps on ideal slabs, and no forecast of whether or where a film grows, even where the methods agree. A rule that we built on such steps called 22 of 50 published cases of selective deposition rightly (44%), where always saying “no selectivity” gets 25. What follows comes from the same states as the rates above. The precursor's uptake is how often an empty site gains it for at least a second. Where the bound molecule stays that long, every collision is assumed to count, less any that a calculated saddle before that state turns back. Otherwise it's the collisions times the chance of its likeliest reaction that leaves its central atom there. It has a range where a product can fall back or carry that atom off, or where the whole molecule, if it ignored its neighbours, would fill most sites but leaves within a second, as the further step that uses that state up takes a second or no time. Where r²SCAN+rVV10 has a by-product leave within that second, its calculated exit is the further step, and gives no range. By our own criterion the inhibitor stays where a lone molecule takes the layer's form within 100 s at 100 Pa, and then can't return to the gas within a second. A form that loses an H to a metal, or an acidic one to a bare metallic nitride's N or a metal's adsorbed O (whose hop to the metal is assumed), stays instead unless it's over 0.2 eV uphill in free energy, with that H adsorbed or gone as H₂ at 0.1 Pa, and always where we lack the H's energy. The layer is then taken to be complete, unless heat removes one of its molecules, or takes one over the top of a scission on a metal (other than a β hydrogen's), within a second, which may only thin it, and the precursor then has no rate. Nor has it where a form that wouldn't last crosses such a top, or loses one of two fragments other than H, sooner than it returns to the gas. Otherwise, where no form stays the surface is taken to be clean, though a few molecules may still break there, and where only another form does, whose layer wasn't calculated, the precursor has no rate. A layer is full by our own cut-off on what a further molecule gains, and a missing molecule's site is as it was before the inhibitor came. Further bonds, cross-links and reactions of a molecule's leftover ligands are left out, and only a few sorts of loss were searched. A form that has given off a by-product is assumed not to return, though on a hydroxylated oxide it might, by taking a neighbouring OH's proton.", "the_inhibitor's_fate": {"Mo(110)": {"r²SCAN+rVV10": ["thins or decomposes", "thins or decomposes", "thins or decomposes"], "rev-vdW-DF2": ["thins or decomposes", "thins or decomposes", "thins or decomposes"], "optB88-vdW": ["thins or decomposes", "thins or decomposes", "thins or decomposes"]}, "SiO₂": {"r²SCAN+rVV10": ["reacts too slowly to stay", "reacts too slowly to stay", "reacts too slowly to stay"], "rev-vdW-DF2": ["reacts too slowly to stay", "reacts too slowly to stay", "reacts too slowly to stay"], "optB88-vdW": ["reacts too slowly to stay", "reacts too slowly to stay", "reacts too slowly to stay"], "HSE06-D3(BJ)": ["reacts too slowly to stay", "reacts too slowly to stay", "reacts too slowly to stay"], "ωB97M-V": ["reacts too slowly to stay", "reacts too slowly to stay", "reacts too slowly to stay"]}}, "log10_of_the_precursor's_uptake_on_Mo(110)_over_that_on_SiO₂": {"without the inhibitor": {"r²SCAN+rVV10": [0.0, 0.0, 0.0], "rev-vdW-DF2": [0.0, 0.0, 0.0], "optB88-vdW": [0.0, 0.0, 0.0], "spread": [0.0, 0.0, 0.0]}}, "at_250_C": {"without the inhibitor": "By r²SCAN+rVV10, on Mo(110) the precursor binds by 2.9 eV and stays, and is assumed to be taken up at every collision, which is an upper limit, as any barrier on its way in is left out. On SiO₂ the precursor binds by 1.9 eV and stays, and is assumed to be taken up at every collision, which is an upper limit, as any barrier on its way in is left out. Its calculated uptake is within tenfold on the two by all 3 methods. It's over 1 s⁻¹ on both by all 3 methods."}}}